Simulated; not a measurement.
{"formula": "MgTe", "space_group": "P4/nmm", "property": "Bader charges", "method": {"name": "r²SCAN+rVV10, with Bader's analysis of the density", "program": "our DFT code", "known_error": "In our tests on over 100 crystals, our DFT code's and VASP's mean charges of an element differed by 0.01 e in the median, and by about 0.3 e at most, in perchlorates, where our DFT code's match a calculation with all the electrons."}, "notes": ["A Bader charge is not an oxidation state: in a salt it's usually smaller, and in an alloy it also counts how the atoms share the space.", "Our own script averages the atoms' charges, and gives any maximum of the density on a bond between two like atoms of a non-metal or metalloid to those atoms.", "The values leave out spin–orbit coupling.", "The remaining notes are on the crystal's structure and ground state.", "The gap in r²SCAN+rVV10 is typically 20 to 30% too narrow, by our tests.", "With spin–orbit coupling a gap in r²SCAN+rVV10 is usually too narrow, so it needn't be nearer the real one than the gap without."], "caution": "The crystal's structure or ground state is in some doubt; see the notes after the results.", "structure": {"origin_choice": 2, "cell": {"a": 4.774, "c": 5.514}, "sites": [["Mg", "2a", 0.75, 0.25, 0], ["Te", "2c", 0.25, 0.25, 0.2755]], "relaxed_in": "r²SCAN+rVV10", "starting_structure": "a calculated one from the Alexandria database"}, "values": {"mean_charges_e": {"Mg": 1.61, "Te": -1.61}, "mean_basin_volumes_Å3": {"Mg": 7.4, "Te": 55.5}}, "ground_state": {"method": "r²SCAN+rVV10", "program": "our DFT code", "energy_above_hull_meV_per_atom": 96, "magnetic_order": "none"}, "repeats": [{"of": "Bader's analysis", "report": ["The program critic2 divided VASP's r²SCAN+rVV10 density of our DFT code's structure among the atoms by Bader's method.", "Bader charges, in e, as each element's mean: Mg +1.56 and Te −1.56."]}], "notes_on_the_results": {"notes": ["The remaining notes are on the crystal's structure and ground state.", "The crystal lies 96 meV per atom above another structure of this formula, a measured one (COD 1538744) in space group P6_3mc."]}, "run_times": {"this_property": ["Our DFT code, r²SCAN+rVV10 single point with Bader charges (4 atoms, 288 k-points): 12 s on 4 vCPUs (Intel Xeon)."]}}